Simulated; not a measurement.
{"formula": "CaMnSb2", "space_group": "P4/nmm", "property": "orbital make-up of the electronic states", "method": {"name": "r²SCAN+rVV10, with Löwdin's projections of the states", "program": "our DFT code", "known_error": "In our tests on 61 crystals, our DFT code and VASP agreed within 0.05 eV on a centre and 1 point on a share nine times in ten, but another choice of orbitals often changes a share by 10 to 60% of itself, and typically moves a centre by 0.1 eV, or by 0.3 for an early metal's d and 0.7 for a metal's p."}, "notes": ["Our DFT code projects the states on free atoms' orbitals, made orthogonal by Löwdin's method, and our own script averages over energy, so counts and shares are approximate.", "A shell's centre is the mean energy of the middle 80% of its filled states, over all its element's atoms, and its marks are the means around their 10% and 90% points. Its count includes its share of the bonds, so a formally empty shell has one too.", "Energies are from the Fermi level, and states are counted down to −12 eV, or −17 for Sb 5s and Sb 5p. A shell may have gaps between its marks, so its centre is a mean and needn't be a level. Weight in a distant band can pull a mark far out, and the centre too.", "Densities of states are of both spins, and are converged to about 5%, except beside narrow peaks and in dips. Those at the Fermi level are averaged over about 0.1 eV, so beside a steep edge they take in its tail.", "The rest of the states lies in shells that aren't named, such as most elements' outer s, or in no orbital, as between the atoms. Most metals' empty p shells aren't projected on, so their neighbours' counts and shares take in part of that weight.", "The empty d shell of Ca is projected on for the shares, and not for the counts.", "The d shell of Ca is wide enough to take in part of the neighbours' states, so its weight at the Fermi level can be too high.", "These states are calculated without spin–orbit coupling, which would split Sb 5p.", "The remaining notes are on the crystal's structure and ground state.", "r²SCAN+rVV10 can give a metal moments that are too large, or that the real one lacks, and can choose the wrong order."], "values": {"filled_shells": {"Mn 3d": {"electrons_per_atom": 5.5, "centre_eV": -3.69, "lower_mark_eV": -4.7, "upper_mark_eV": -1.7}, "Sb 5s": {"electrons_per_atom": 1.8, "centre_eV": -9.4, "lower_mark_eV": -10.9, "upper_mark_eV": -4.8}, "Sb 5p": {"electrons_per_atom": 4.1, "centre_eV": -2.76, "lower_mark_eV": -5.4, "upper_mark_eV": -0.9}}, "states_at_the_fermi_level_per_eV_per_atom": 0.15, "mean_states_per_eV_per_atom_in_ranges_from_the_fermi_level": {"−1.5 to 0 eV": 0.47, "−0.3 to 0 eV": 0.18, "0 to 0.3 eV": 0.11, "0 to 1.5 eV": 0.63}, "shares_at_the_fermi_level_percent": {"Sb 5p": 53, "Ca 3d": 33, "Mn 3d": 6, "Sb 5s": 4, "the rest": 4}, "states_at_the_fermi_level_per_eV_per_atom_of_its_element": {"Ca 3d": 0.2, "Mn 3d": 0.034, "Sb 5s": 0.014, "Sb 5p": 0.16}}, "structure": {"origin_choice": 2, "cell": {"a": 4.317, "c": 10.989}, "sites": [["Ca", "2c", 0.25, 0.25, 0.2741], ["Mn", "2a", 0.75, 0.25, 0], ["Sb", "2b", 0.75, 0.25, 0.5], ["Sb", "2c", 0.25, 0.25, 0.8457]], "relaxed_in": "r²SCAN+rVV10", "starting_structure": "a calculated one from the Materials Project"}, "ground_state": {"method": "r²SCAN+rVV10", "program": "our DFT code", "energy_above_hull_meV_per_atom": 0, "magnetic_order": "antiferromagnetic"}, "notes_on_the_results": {"notes": ["Within 1.5 eV of the Fermi level the density of states, per eV and atom and averaged over about 0.1 eV, is highest (1.47) at +1.40 eV. Within 1.5 eV of the Fermi level it is lowest (0.081) at +0.10 eV."]}, "run_times": {"this_property": ["Our DFT code, r²SCAN+rVV10 single point with density of states, 2 runs (8 atoms, 256 k-points, 1,350-point k-mesh for the density of states, spin-polarised): 50 to 51 s each on 16 vCPUs (AMD EPYC).", "Of these, the runs added for the analysis of the shells used 14 vCPU-minutes.", "Of these, the runs added for the analysis of the Fermi level used 13 vCPU-minutes."]}}